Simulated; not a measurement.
{"step": "CH2C(C)C(CH)CH2* + O* → CH2C(C)C(C)CH2* + OH*", "face": "Ru(10-15)", "about": "Part of a network of reactions for the thermal atomic layer deposition of Ru on itself. The slab was cut from the crystal at rev-vdW-DF2's lattice (a = 2.711, c = 4.276 Å), and is 7.2 Å thick, with its lowest 50% of atoms held. It has narrow (0001) terraces, between steps of both close-packed sorts. In rev-vdW-DF2's tests of this slab with Cl, CO and an adatom, a finer k-mesh than the energies' moved an energy of adsorption by up to 0.01 eV (0.6%), a wider cell (where the site was the same) by 0.01 eV (0.6%), and more held layers by 0.13 eV (7.0%), where the percentages are of those energies' mean size.", "method": "Plane-wave PAW DFT in our DFT code. rev-vdW-DF2 made the structures and vibrations, from starts that learned potentials proposed, and r²SCAN+rVV10, optB88-vdW and RPBE are single points on those structures. optB88-vdW is close kin to rev-vdW-DF2, so their agreement shows little, and RPBE has no dispersion, so it binds large fragments too weakly. A star marks what is adsorbed. Each fragment is alone in its cell on a clean face, where a film that grows is crowded and rough. Energies are electronic, with no zero-point energy unless they say so. The slab is Ru80, with its lowest 40 atoms held, in a cell of 1.35 nm² by 22.5 Å, with a dipole correction. Its k-mesh is 2×2 shifted for structures and 3×3 for energies, which are extrapolated from a Gaussian smearing of 0.2 eV. Each energy had a search for lower electronic states. rev-vdW-DF2's also tested for a magnet, and the other methods have spin only where it found one. Wavenumbers are with the slab held still, so by the reduced mass the stretch of a bond to one of its atoms is too low, by up to about half where that atom is much the lighter. Reactants and products are each at their lowest found, and apart, from runs that aren't among those timed here. Atoms count as bonded within 1.22 times the sum of their covalent radii plus 0.1 Å, and hollows of different stacking aren't told apart.", "search": "The learned potential PET-MAD began 18 scans and 40 guesses with the bonds half made, and refined the lowest, which it also tried at 24 other places. Another learned potential climbed from 32 copies of the lowest tops. DFT tried 4 of the lowest paths, and a lower one may exist. Moves between sites and conformers are taken to be faster than the step. One calculator jumped between all these structures, which is the likely cause of any warning on its trajectory's energy.", "known_errors": ["Against 15 barriers of small molecules on Ru, Rh, Ir and NiAl, derived from measurements (three are those of functionals that match molecular beams, one of them RPBE), the mean absolute error was 0.41 eV (46% of the mean size) in rev-vdW-DF2, 0.50 (55%) in r²SCAN+rVV10, 0.35 (39%) in optB88-vdW and 0.16 (18%) in RPBE. On average rev-vdW-DF2 put the 7 from the gas 0.56 eV (77%) too low, the 5 splittings on the surface 0.29 eV (31%) too low and the 3 recombinations 0.28 eV (22%) too high. In rev-vdW-DF2, 29 differences between them of over 0.2 eV (0.87 on average) were 58% off, and 86% had the right sign. So rev-vdW-DF2 missed our pass mark (0.2 eV and 25%, with differences under 50% off and 85% right in sign). RPBE met it. Trends between faces are barely tested. No measured case had a halogen, a precursor or a large ligand, or was on Mo or a silicide.", "A random 162 steps were searched again on PET-MAD alone, about three times as hard and from another seed. In rev-vdW-DF2 its top was over 0.1 eV lower (about 14% of a typical barrier) in 24, and that much higher in 11. Only 10 of the lower ones were converged saddles that lead to the products, and those were at most 0.5 eV lower.", "As a test of the program alone, VASP made r²SCAN+rVV10 single points on the same structures for 1099 steps of smaller fragments without spin. Its barriers differed from our DFT code's by a mean 0.004 eV (0.6% of their mean size), and by at most 0.03."], "outcome": "The top is a saddle that was converged on DFT's forces, with a negative curvature along its mode. DFT relaxations from its two sides gave the structures before and after it. Those could stop at 0.05 eV/Å, so either may be a shelf and no true minimum.", "top_above_the_reactants_eV": {"rev-vdW-DF2": 1.45, "r²SCAN+rVV10": 1.54, "optB88-vdW": 1.52, "RPBE": 1.55, "range": "0.10 eV, 7% of their mean size (0.09 eV without RPBE)"}, "reaction_energy_eV": {"rev-vdW-DF2": -0.04, "r²SCAN+rVV10": -0.06, "optB88-vdW": 0.04, "RPBE": -0.05, "range": "0.10 eV, of values near zero (0.10 eV without RPBE)", "signs": "differ"}, "rates": {"about": "By transition-state theory, at kT/h over the highest in free energy of the top and the two sides, with no tunnelling, diffusion or count of equivalent paths. Where two fragments meet, a constant is per site, and is to be multiplied by both coverages. The adsorbate's atoms vibrate harmonically on a rigid slab, with imaginary modes and those under 50 cm⁻¹ raised to that, which understates the entropy of what is loosely bound.", "°C": [200, 300, 400], "forward": {"rev-vdW-DF2_zero_point_change_to_the_top_eV": -0.14, "rev-vdW-DF2_prefactor_over_the_top_at_300_°C_per_s": "9.5e+12", "log10_rate_constant_per_s": {"rev-vdW-DF2": [-1.1, 1.5, 3.2], "r²SCAN+rVV10": [-2.1, 0.6, 2.5], "optB88-vdW": [-1.8, 0.8, 2.7], "RPBE": [-2.1, 0.6, 2.5], "range": [1.0, 0.9, 0.7], "range_without_RPBE": [1.0, 0.9, 0.7]}}, "backward": {"rev-vdW-DF2_zero_point_change_to_the_top_eV": -0.12, "rev-vdW-DF2_prefactor_over_the_top_at_300_°C_per_s": "2.1e+12", "log10_rate_constant_per_s": {"rev-vdW-DF2": [-2.2, 0.3, 2.1], "r²SCAN+rVV10": [-3.5, -0.7, 1.2], "optB88-vdW": [-2.1, 0.4, 2.2], "RPBE": [-3.4, -0.7, 1.3], "range": [1.4, 1.1, 1.0], "range_without_RPBE": [1.4, 1.1, 1.0]}}}, "in_rev-vdW-DF2": {"apart": {"CH2C(C)C(CH)CH2*": "C to 3 Ru (×2); C to 2 Ru; C to 1 Ru (×2)", "O*": "O to 2 Ru", "CH2C(C)C(C)CH2*": "C to 3 Ru (×2); C to 1 Ru (×3); C to 2 Ru", "OH*": "O to 2 Ru"}, "along_the_path": {"before": {"eV_against_the_top_on_the_structures_mesh": -1.57, "parting_C7–H8_Å": 1.13, "forming_H8–O12_Å": 3.43, "bonded": "C to 3 Ru (×2); C to 2 Ru; C to 1 Ru (×2); O to 2 Ru"}, "top": {"eV_against_the_top_on_the_structures_mesh": 0.0, "parting_C7–H8_Å": 1.45, "forming_H8–O12_Å": 1.31, "bonded": "C to 3 Ru (×2); C to 1 Ru (×3); H to 1 Ru; O to 3 Ru"}, "after": {"eV_against_the_top_on_the_structures_mesh": -1.23, "parting_C7–H8_Å": 3.48, "forming_H8–O12_Å": 0.98, "bonded": "C to 3 Ru (×2); C to 1 Ru (×4); O to 2 Ru"}}, "at_the_top": {"bonds_to_the_slab_Å": {"C1–Ru(s)": [2.01, 2.03, 2.1], "C2–Ru(s)": [2.54], "C3–Ru(s)": [2.13], "C7–Ru(s)": [2.01, 2.16, 2.18], "H8–Ru(s)": [2.0], "C9–Ru(s)": [2.14], "O12–Ru(s)": [2.04, 2.2, 2.22]}, "own_bonds_Å": {"C1–C2": 1.44, "C2–C3": 1.45, "C2–C6": 1.5, "C6–C7": 1.45, "C6–C9": 1.45}, "bader_charge_e": -1.88, "bader_charges_e": {"C1": -0.48, "C2": -0.05, "C3": -0.17, "C6": -0.05, "C7": -0.56, "C9": -0.17, "O12": -0.93}, "work_function_eV": {"clean": 4.87, "with_it": 4.7}, "d_band_centre_of_the_bonded_atoms_when_clean_eV": -1.45, "largest_move_of_a_slab_atom_Å": 0.15, "wavenumbers_cm-1": "1670i 146 218 254 281 296 313 338 384 403 421 476 499 548 580 597 606 635 649 775 866 888 893 966 978 1114 1211 1254 1277 1334 1383 1404 2967 2970 3039 3044", "structure_Å": "C1 0.00 0.00 0.31; C2 1.21 -0.40 0.98; C3 2.13 0.51 1.64; H4 1.71 1.49 1.87; H5 2.74 0.10 2.46; C6 1.38 -1.89 1.01; C7 0.23 -2.55 0.43; H8 -0.68 -3.41 1.17; C9 2.47 -2.55 1.68; H10 3.00 -2.00 2.46; H11 2.28 -3.60 1.94; O12 -1.80 -4.08 1.25; Ru(s) 1.06 0.17 -1.49; Ru(s) -1.29 1.24 -0.64; Ru(s) -1.07 -1.42 -0.61; Ru(s) 3.38 0.45 -0.09; Ru(s) 1.34 -2.56 -1.45; Ru(s) -0.71 -4.15 -0.69; Ru(s) 3.67 -2.32 -0.08; Ru(s) -3.03 -3.04 -0.01; Ru(s) -2.67 -5.68 0.02"}}, "run_times": ["a search for a fragment's poses with the learned potential PET-MAD (91 atoms): 990 s on 16 vCPUs (Intel Xeon).", "a search for a step's saddles with the learned potential PET-MAD (92 atoms): 1,317 s on 16 vCPUs (AMD EPYC).", "rev-vdW-DF2 search for a saddle and its ends in our DFT code, with the learned potential PET-MAD choosing the steps, 2 runs (92 atoms): 1,838 to 1,940 s each on 16 vCPUs (Intel Xeon).", "rev-vdW-DF2 relaxation of a slab in our DFT code (80 atoms): 45 s on 16 vCPUs (AMD EPYC).", "rev-vdW-DF2 single point on a slab in our DFT code, with a search for lower electronic states, 3 runs (80 to 92 atoms): 29 to 834 s each on 16 vCPUs (AMD EPYC, Intel Xeon).", "r²SCAN+rVV10 single point on a slab in our DFT code, with a search for lower electronic states, 2 runs (80 to 92 atoms): 156 to 369 s each on 16 vCPUs (AMD EPYC, Intel Xeon).", "optB88-vdW single point on a slab in our DFT code, with a search for lower electronic states, 2 runs (80 to 92 atoms): 54 to 115 s each on 16 vCPUs (AMD EPYC, Intel Xeon).", "RPBE single point on a slab in our DFT code, with a search for lower electronic states, 2 runs (80 to 92 atoms): 37 to 112 s each on 16 vCPUs (AMD EPYC, Intel Xeon).", "searches for saddles and their ends with a learned potential, and not DFT (92 atoms): 28 s on one shared H100.", "rev-vdW-DF2 force constants of an adsorbate by finite differences in our DFT code, 2 runs (92 atoms): 923 to 1,467 s each on 16 vCPUs (AMD EPYC, Intel Xeon)."]}